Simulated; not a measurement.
{"formula": "Sr2Ca2IrO6", "space_group": "C2", "property": "Mössbauer parameters", "of": {"nucleus": "193Ir"}, "method": {"name": "r²SCAN", "program": "dft", "known_error": "These runs use the DFT code's usual PAW data, as the ground state did."}, "notes": ["The hyperfine field rests on the calculated magnetic order, leaves out its orbital and dipolar parts, which can be as large, and isn't given as a value. It has hardly been tested at this nucleus, and may be several times off.", "Spin–orbit coupling is left out, which can move the gradients at and beside Ir. In our tests it moved some heavy elements' by next to nothing, and Bi's in Bi₂Se₃ by over half.", "The gradients are those of the magnetic state, whose order, uneven filling of the orbitals or slight distortion can give a site a gradient or an asymmetry that the structure's symmetry forbids.", "The gradient at Ir depends on how its open d shell is filled, which spin–orbit coupling, left out here, can change. In our tests on four salts of Fe with nearly degenerate d orbitals, the splittings were mostly 1.6 to 3 times too large.", "The remaining notes are on the crystal's structure and ground state.", "The magnetic orders were compared without spin–orbit coupling, which is strong on Ir, and can change which is lowest.", "r²SCAN can choose the wrong magnetic order, or give one to a crystal that really has none."], "caution": "The crystal's structure or ground state is in some doubt; see the notes after the results.", "values": {"sites": {"Ir": {"isomer_shift_mm_per_s": -0.82, "quadrupole_splitting_mm_per_s": -4.66, "Vzz_1e21_V_per_m2": -29.1, "asymmetry": 0.48, "Vzz_axis": "at 82° to its shortest bond (to O)", "contact_hyperfine_field_T": null}}}, "structure": {"cell": {"a": 9.468, "b": 9.608, "c": 6.675, "beta": 92.47}, "sites": [["Sr", "2a", 0, 0, 0], ["Sr", "2b", 0, 0.2333, 0.5], ["Sr", "4c", 0.1792, 0.5499, 0.6376], ["Ca", "2a", 0, 0.3652, 0], ["Ca", "2b", 0, 0.8668, 0.5], ["Ca", "4c", 0.1743, 0.6865, 0.1424], ["Ir", "4c", 0.2478, 0.8658, 0.7533], ["O", "4c", 0.0617, 0.7595, 0.8054], ["O", "4c", 0.0691, 0.4752, 0.2945], ["O", "4c", 0.1359, 0.0383, 0.6739], ["O", "4c", 0.1363, 0.1957, 0.1673], ["O", "4c", 0.2329, 0.8007, 0.4625], ["O", "4c", 0.238, 0.422, 0.9584]], "relaxed_in": "r²SCAN", "starting_structure": "a calculated one from the Materials Project"}, "ground_state": {"method": "r²SCAN", "program": "dft", "energy_above_hull_meV_per_atom": 21, "magnetic_order": "ferromagnetic", "kind_of_order_is_decided_in_this_method": false}, "notes_on_the_results": {"notes": ["The parameters are for atoms at rest. Velocities are for the γ ray of 73 keV. The splitting has the sign of eQVzz, for the ground level's tabulated quadrupole moment Q of +751 mb (Stone, IAEA, INDC(NDS)-0833, 2021).", "At Ir the calculation gives a contact hyperfine field of −30.7 T, counted as positive along the crystal's net spin moment.", "By Löwdin's projections in the DFT code, Ir's d orbitals hold 7.06 electrons, and dxy + dx²−y² − (dxz + dyz)/2 − dz² is −0.47, with z along the axis of Vzz. These counts move charge from anions to cations, so they compare only between sites with like neighbours, and to about 0.03 electron. A positive imbalance makes Vzz more positive, but uneven p orbitals, which aren't counted, often outweigh it.", "The isomer shift is against Ir metal, from the density at the nucleus by a straight line that is fitted to the measured shifts of 7 sites. So few sites make the known error itself unsure, and five of them are complex ions, which we calculated in salts of our own choice.", "The remaining notes are on the crystal's structure and ground state.", "The magnetic order is undecided, since the lowest states are too close to rank with confidence.", "The gap depends on the order: in r²SCAN and on the same k-points, another state, with opposed spins and no net moment, has a gap of 0.27 eV.", "Without a U, the gap in r²SCAN of a compound with moments on an open d shell can be several times too narrow.", "We don't give the band gap with spin–orbit coupling, which is in doubt."]}, "run_times": {"this_property": ["r²SCAN single point with electric field gradients (22 atoms, 640 k-points, spin-polarised): 2.6 min on 16 vCPUs (Intel Xeon).", "r²SCAN single point with electric field gradients on a coarser k-mesh as a check (22 atoms, 270 k-points, spin-polarised): 1.9 min on 16 vCPUs (Intel Xeon).", "r²SCAN single point (22 atoms, 384 k-points, spin-polarised): 3.0 min on 16 vCPUs (AMD EPYC).", "Together these used 2.0 vCPU-hours."]}}